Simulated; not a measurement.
{"formula": "Mg2NbN3", "space_group": "C2/c", "property": "point defect", "of": {"defect": "Mg vacancy"}, "method": {"name": "r²SCAN supercell at one k-point, searched from several starting structures in PBEsol, corrected for its size, and set against HSE06's band edges", "program": "VASP 6.6.1, with our DFT code for the band edges and the permittivity, and pydefect 0.10.1 for the correction"}, "notes": ["Charges from +4 to −2 were calculated, in a supercell of 72 atoms whose images lie 9.5 Å apart. There, at one mean-value k-point, away from Γ, VASP relaxed 54 defect structures with PBEsol, and then, with r²SCAN, the best at each charge that the defect held. A relaxation stops, often at its first step in the second functional, once it is predicted to gain under 4 meV more in the first or 8 meV in the second, and that gain is counted. One that runs out of steps may have up to 50 meV left. The size correction (after Kumagai and Oba) uses a static permittivity of 11 to 76 by axis.", "At a charge of 0 or above, the vacancy's holes can bond the anions around it in many ways. So further starting structures brought those anions together, or moved one towards the empty site. The most promising new structures, if any, were also relaxed in r²SCAN, and count where it finds them clearly lower. A still lower one isn't ruled out.", "N₂ is taken as no richer than at 1000 K and 1 bar, and all else is at 0 K.", "Only the nearest neighbours are listed, so longer bonds may be left out.", "The remaining notes are on the crystal's structure and ground state.", "The gap in r²SCAN is typically 20 to 30% too narrow, by our tests."], "caution": "Some of these results are doubtful; see the notes after them.", "structure": {"cell": {"a": 9.485, "b": 6.153, "c": 5.7, "beta": 117.83}, "sites": [["Mg", "8f", 0.1649, 0.0806, 0.0772], ["Nb", "4e", 0, 0.4106, 0.25], ["N", "4e", 0, 0.0995, 0.25], ["N", "8f", 0.1563, 0.4303, 0.0736]], "relaxed_in": "r²SCAN", "starting_structure": "a calculated one from the Materials Project"}, "values": {"host_band_gap_eV": 2.31, "stable_charges": null, "transition_levels": [{"charges": "0/-2", "above_valence_band_eV": null, "below_conduction_band_eV": null}], "formation_energy_with_fermi_level_at_valence_band_top_eV": {"+4": 3.89, "0": null, "-2": 6.02}, "formation_energy_with_fermi_level_in_mid_gap_eV": 3.71, "growth_for_these_energies": {"favours_the_defect": "most", "chemical_potentials_from_elements_at_0_K_eV": {"Mg": -1.17}, "in_equilibrium_with": ["N₂ gas at 1000 K and 1 bar", "solid MgNb₂N₃ from our own calculations"]}, "opposite_growth": {"chemical_potentials_from_elements_at_0_K_eV": {"Mg": -0.2}, "in_equilibrium_with": ["solid Mg₃N₂ from the Materials Project", "solid MgNb₂N₃ from our own calculations"], "adds_to_formation_energy_eV": 0.97}}, "ground_state": {"method": "r²SCAN", "program": "our DFT code", "energy_above_hull_meV_per_atom": 0, "magnetic_order": "none"}, "notes_on_the_results": {"notes": ["Aligned by the mean electrostatic potential, HSE06's valence-band top lies 0.48 eV below r²SCAN's, and its conduction-band bottom 0.25 eV above r²SCAN's, whose gap is 1.58 eV with the supercell's settings. Unless it is said below, a deep level stays put while those edges move, so its depth changes by that edge's shift.", "At a charge of −2, its 5 nearest N (at first 2.10 to 2.23 Å away) move about 0.15 Å outwards. At a charge of +4, one N atom nearby moves 1.7 Å towards the site, and then has 2 N at 1.31 Å, while one other N atom moves 0.9 Å towards the site.", "At a charge of +2 it or the atoms near it can rearrange, but the best such structure that was found misses being stable by 0.29 eV where it comes nearest: one N atom nearby moves 1.1 Å towards the site, and then has 1 N at 1.29 Å, while one other N atom moves 0.8 Å towards the site.", "The following capture's numbers are only for information, and aren't settled, since one of its two states is never stable. At a charge of −1 the defect can capture an electron from the conduction-band bottom, which frees 1.99 eV. The atoms then move, by 1.2 amu^½ Å in mass-weighted distance, and give 0.55 eV to phonons, so the emission peaks at 1.44 eV. Of that relaxation, 0.24 eV is the correction for the cell's size, mostly for the ions' polarisation beyond it. The motion and its forces are only those within the cell. By the forces that set off that motion, the phonons' mean energy is 69 meV, and so the Huang–Rhys factor is 7.9. That makes the band 0.46 eV wide at half its height in the cold, and 0.49 eV at 300 K. The two states' parabolas cross 0.95 eV up, which is the classical barrier to capture without light. Any error in HSE06's gap passes into these energies. This capture is at the level (−1/−2), 0.32 eV above the valence-band top and 1.99 eV below the conduction-band bottom. That isn't among the levels above, since the state at a charge of −1 misses being stable by 0.04 eV where it comes nearest. In that state the hole traps itself. 40% of its orbital is on one N, with 19% in all on two more N nearby. The first N's bond to Nb, of 1.88 Å, lengthens by 0.08 Å, and its 3 bonds to Mg, of 2.06 to 2.14 Å, lengthen by between 0.02 and 0.09 Å.", "These further numbers aren't settled. A state at a charge of +3 isn't counted, since this method can't put a further, loosely held hole on the same footing as the trapped first one. If it is counted, then by r²SCAN's own states, at +4, +3, +2, +1, 0 and −2, without the trapped one, (+4/+3) lies 0.23 eV above the valence-band top, and (+3/−2) lies 0.38 eV above the valence-band top.", "With the Fermi level at the valence-band top, Nb on Mg's site and a distant vacancy of Nb together cost 3.5 eV less, so there this vacancy may turn into such a pair. Whether a charge more positive than 0 is stable isn't known, since that turns on an energy that this method can't give.", "These numbers aren't settled, and are only for information. The charges that came out stable are +4 and −2. With the Fermi level at the valence-band top, the formation energy came out at 4.88 eV at a charge of +2, 5.45 eV at +1 and 5.68 eV or less at 0. A bound isn't a run's energy, but that of the next charge with a weakly bound carrier added. Counted from the valence-band top, the runs put the level (+4/−2) at 0.35 eV.", "With the Fermi level at the valence-band top, the formation energy is 5.70 eV at a charge of −1. By these runs that charge is never stable."], "on_the_method": {"known_error": "This sort of defect wasn't checked systematically, but donors' levels deeper than 0.1 eV were 0.4 eV from measured ones on average, and anion vacancies' 0.6 eV; formation energies were 0.5 eV off for Schottky and Frenkel pairs, nearly all in halides, and a like calculation of neutral oxygen vacancies was 0.8 eV off."}}, "run_times": {"this_property": ["Our DFT code, r²SCAN single point (12 atoms, 60 k-points): 6 s on 4 vCPUs (Intel Xeon 6975P-C).", "Our DFT code, HSE06 single point with band energies (12 atoms, 60 k-points, bands at 5 k-points): 46 s on 16 vCPUs (AMD EPYC).", "Our DFT code, r²SCAN single point with band energies (12 atoms, 5×5×5 k-mesh, bands at 4 k-points): 9 s on 4 vCPUs (AMD EPYC).", "Our DFT code, r²SCAN DFPT Γ-point phonons, permittivity and Born charges with their ground state (12 atoms, 105 k-points, further k-points of its own for the field's response): 44 s on 16 vCPUs (Intel Xeon).", "pydefect, finite-size charge corrections, 55 runs: 2 to 9 s each on 4 vCPUs, summing to 2.6 min.", "Its runs, timed or not, include those on the perfect crystal, and any on an element, but not those behind its hull of competing phases."]}}